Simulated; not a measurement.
{"formula": "RbSb(CO3)2", "space_group": "C2/c", "property": "effective masses", "method": {"name": "r²SCAN without spin–orbit coupling or phonons, as the bare bands' conductivity masses, averaged over each edge's carriers at 300 K", "program": "The DFT code and BoltzTraP2 26.3.1"}, "notes": ["A carrier's mass is the harmonic mean over directions.", "The distance to the next band is the least at one k-point, among the states within 0.1 eV of the edge.", "Spin–orbit coupling on its heavy atoms can change the masses markedly.", "Coordinates of k are in the reciprocal axes of the conventional cell.", "The remaining notes are on the crystal's structure and ground state.", "The gap in r²SCAN is typically 20 to 30% too narrow, by our tests."], "caution": "Some of these results are doubtful; see the notes after them.", "values": {"electron_mass_mₑ": 6.7, "electron_masses_by_direction_mₑ": {"at 10° from c": 3.4, "at 10° from the normal to the bc plane": 11, "along b": 16}, "electron_density_of_states_mass_mₑ": 8.5, "effective_density_of_conduction_states_at_300_K_per_cm3": 6.3e+20, "conduction_bottom_at": "zone-boundary point k = (0.5, 0.5, 0)", "distance_to_the_next_conduction_band_eV": 0.23, "hole_mass_mₑ": 3.9, "hole_masses_by_direction_mₑ": {"at 2° from a": 2.4, "along b": 3.3, "at 2° from the normal to the ab plane": 24}, "hole_density_of_states_mass_mₑ": 6.4, "effective_density_of_valence_states_at_300_K_per_cm3": 4e+20, "valence_top_at": "zone-boundary point k = (0, 1, 0)", "distance_to_the_next_valence_band_eV": 0.0}, "structure": {"cell": {"a": 9.204, "b": 10.148, "c": 7.465, "beta": 115}, "sites": [["Rb", "4e", 0, 0.1292, 0.25], ["Sb", "4e", 0, 0.5712, 0.25], ["C", "8f", 0.2155, 0.3918, 0.2818], ["O", "8f", 0.0719, 0.4076, 0.1278], ["O", "8f", 0.1986, 0.2044, 0.6991], ["O", "8f", 0.246, 0.4885, 0.4082]], "relaxed_in": "r²SCAN", "starting_structure": "a calculated one from the Alexandria database"}, "ground_state": {"method": "r²SCAN", "program": "dft", "energy_above_hull_meV_per_atom": 18, "magnetic_order": "none"}, "notes_on_the_results": {"notes": ["HSE06 puts the valence top at zone-boundary point k = (1, 0, −0.5), so the holes' masses may differ from these."], "on_the_method": {"known_error": "We have no test on bands as narrow as its electrons' and holes', whose masses depend strongly on the functional, and whose real carriers often hop as small polarons."}}, "run_times": {"this_property": ["r²SCAN single point with band energies, 5 runs (20 atoms, 36 k-points): from 13 s (bands at 55 k-points) to 27 s (bands at 289 k-points) on 16 vCPUs, summing to 95 s.", "BoltzTraP2, band interpolation and Boltzmann transport (20 atoms, 6 bands, 358 irreducible k-points): 5 s on 4 vCPUs (Intel Xeon).", "Together these used 26 vCPU-minutes."]}}